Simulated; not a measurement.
{"formula": "La2Ru2Zn15", "space_group": "R-3m", "property": "relaxed structure and formation energy", "method": {"name": "r²SCAN", "program": "dft", "known_error": "On alloys and other crystals with few anions or none in our tests, it missed measured formation enthalpies by 0.05 eV per atom and volumes by 1.5% on average. Its competing phases and elements may have used any of our builds. Put on one zero, their energies agreed within 0.13 meV per atom in nine of ten, but about one magnetic run in fifty ended in another state."}, "notes": ["A learned potential took the relaxation's first steps, and DFT finished it. No distortion of lower symmetry was looked for, except any that an order of spins or orbitals brings, so the crystal may be unstable against one.", "The hull is built from a list of measured and predicted phases of these elements, in the same method. Most of those were relaxed by a learned potential and then loosely by DFT, which in a few left the potential's cell as it was.", "In our tests the cohesive energies of 22 transition metals missed by 0.4 eV per atom on average, and a compound carries its elements' errors in proportion.", "The states at the Fermi level are averaged over about 0.1 eV.", "A label such as Zn1 counts that element's sites, in the structure's order.", "The formation energy is relative to double hcp La, hcp Ru and hcp Zn.", "Our list of phases has no other structure of this formula, so none was compared."], "values": {"formation_energy_eV_per_atom": -0.265, "energy_above_hull_meV_per_atom": 20, "cohesive_energy_eV_per_atom": 2.5, "band_gap_eV": 0.0, "states_at_fermi_level_per_eV_per_atom": 0.28, "unenhanced_sommerfeld_coefficient_mJ_per_K2_per_mol_of_atoms": 0.65, "density_g_per_cm3": 7.95, "volume_Å3_per_atom": 16.05, "magnetic_order": "none", "dimensions_of_bonding": 3, "is_polar": false, "nearest_neighbours_Å": {"Zn–Zn": 2.54, "Ru–Ru": 2.58, "La–Ru": 3.08}, "neighbours": {"La": "1 Ru at 3.08 Å and 18 Zn at 3.27 to 3.50 Å", "Ru": "1 Ru at 2.58 Å, 12 Zn (3 at 2.75, 3 at 2.77 and 6 at 2.85 Å) and 1 La at 3.08 Å", "Zn1": "8 Zn (4 at 2.54 and 4 at 2.59 Å), 2 Ru at 2.75 Å and 2 La at 3.42 Å [icosahedron]", "Zn2": "8 Zn (4 at 2.54, 2 at 2.68 and 2 at 2.80 Å), 2 Ru at 2.85 Å and 2 La at 3.27 Å [distorted icosahedron]", "Zn3": "8 Zn at 2.59 to 2.80 Å, 1 Ru at 2.77 Å and 3 La (2 at 3.28 and 1 at 3.50 Å)"}, "lowest_mixture_of_other_formulas": [{"formula": "La2Ru3Zn14", "space_group": "R-3m", "share_of_atoms": 0.586, "formation_energy_eV_per_atom": -0.276, "structure_is_from": "our own calculations"}, {"formula": "La3Zn22", "space_group": "I4_1/amd", "share_of_atoms": 0.363, "formation_energy_eV_per_atom": -0.314, "structure_is_from": "the Materials Project"}, {"formula": "RuZn3", "space_group": "I4/mmm", "share_of_atoms": 0.051, "formation_energy_eV_per_atom": -0.175, "structure_is_from": "the Materials Project"}], "energy_above_that_mixture_meV_per_atom": 20}, "structure": {"cell": {"a": 9.026, "c": 12.97}, "sites": [["La", "6c", 0, 0, 0.3372], ["Ru", "6c", 0, 0, 0.0995], ["Zn", "9d", 0.5, 0, 0.5], ["Zn", "18f", 0.2812, 0, 0], ["Zn", "18h", 0.1641, 0.8359, 0.1802]], "relaxed_in": "r²SCAN", "before_relaxation": {"source": "a calculated one from the Alexandria database", "space_group": "R-3m", "cell": {"a": 9.121, "c": 13.124}, "sites": [["La", "6c", 0, 0, 0.3354], ["Ru", "6c", 0, 0, 0.1019], ["Zn", "9d", 0.5, 0, 0.5], ["Zn", "18f", 0.2814, 0, 0], ["Zn", "18h", 0.1646, 0.8354, 0.1816]]}}, "notes_on_the_results": {"notes": ["No lower state came from starting with parallel or opposed spins.", "It has no gap, as the valence and conduction bands overlap, by at least 0.62 eV."]}, "run_times": {"relaxation_and_ground_state": ["The learned potential PET-MAD, first guess at the structure, which DFT may not use (19 atoms): 12 s on 4 vCPUs (AMD EPYC).", "r²SCAN single point, 3 runs (19 atoms): from 8 s (128 k-points, light settings) to 20 s (32 k-points, spin-polarised) on 4 vCPUs, summing to 44 s.", "r²SCAN single point, 8 runs: from 10 s (19 atoms, 112 k-points, spin-polarised, light settings) to 27 s (38 atoms, 64 k-points, spin-polarised, light settings) on 16 vCPUs (AMD EPYC), summing to 2.0 min.", "r²SCAN relaxation (19 atoms, 112 k-points, 6 steps): 12 s on 16 vCPUs (AMD EPYC).", "r²SCAN single point with band energies, 4 runs (19 atoms, 175 k-points): from 8 s (bands at 23 k-points) to 49 s (bands at 303 k-points) on 16 vCPUs, summing to 2.0 min.", "Together these used 72 vCPU-minutes."]}}